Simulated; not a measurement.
{"formula": "BaCo3V2O8(OH)2", "space_group": "R-3m", "property": "magnetic ground state among collinear orders", "method": {"name": "r²SCAN+U (U = 2.3 eV on Co and 1 eV on V)", "program": "dft", "known_error": "On oxides and halides with a U in our tests, it told rightly whether a magnet has a net moment or is an antiferromagnet in 158 of 184, missed measured ordered moments by 0.3 μB on average, and gave an order to 10 of 11 that really have none. Its competing phases and elements may have used one too. Put on one zero, their energies agreed within 0.13 meV per atom in nine of ten, but about one magnetic run in fifty ended in another state."}, "notes": ["The moments are spins alone, and a site's is that within a sphere whose radius is about 0.4 of its atom's shortest bond.", "A label such as O3 counts that element's sites, in the structure's order.", "In our tests on oxides, the gap in r²SCAN with a U missed measured ones by 0.5 eV on average, and was about as often too wide as too narrow."], "caution": "Some of these results are doubtful; see the notes after them.", "values": {"magnetic_order": "antiferromagnetic", "kind_of_order_is_decided_in_this_method": true, "net_moment_μB_per_formula_unit": 0.0, "site_moments_μB": {"Co": [2.54, -2.54], "O3": [0.04, -0.04, 0.0]}, "list_of_orders": [{"order": "the ground state's order (spins opposed in 2/3 of the Co–Co pairs at 2.95 Å, 1/3 at 5.12 Å and 1/3 at 7.24 Å)", "energy_meV_per_magnetic_atom": -1.7}, {"order": "spins opposed in 2/3 of the Co–Co pairs at 2.95 Å, 2/3 at 5.12 Å and 2/3 at 7.24 Å", "energy_meV_per_magnetic_atom": -1.2}, {"order": "spins opposed in 1/3 of the Co–Co pairs at 2.95 Å, 2/3 at 5.12 Å and 2/3 at 7.24 Å", "energy_meV_per_magnetic_atom": -0.6}, {"order": "parallel spins", "energy_meV_per_magnetic_atom": 0}]}, "structure": {"cell": {"a": 5.911, "c": 21.1}, "sites": [["Ba", "3a", 0, 0, 0], ["Co", "9d", 0.5, 0, 0.5], ["V", "6c", 0, 0, 0.4134], ["O", "6c", 0, 0, 0.2126], ["O", "6c", 0, 0, 0.3345], ["O", "18h", 0.162, 0.838, 0.5612], ["H", "6c", 0, 0, 0.2596]], "relaxed_in": "r²SCAN+U (U = 2.3 eV on Co and 1 eV on V)", "starting_structure": "a measured one from the Crystallography Open Database"}, "ground_state": {"method": "r²SCAN+U", "program": "dft", "energy_above_hull_meV_per_atom": 0}, "notes_on_the_results": {"notes": ["By their coarse meshes of k-points, the list's energies can be several meV off.", "Spins are opposed in 2/3 of the Co–Co pairs at 2.96 Å. The spins form (110) layers 1.5 Å apart, two up and two down.", "This is the lowest state found from six collinear starts. The list's distances and energies, per Co, are from rougher runs with fewer k-points, on the structure relaxed from parallel spins. With the two compared states relaxed and with the full k-points, this state lies 2.0 meV per Co below parallel spins. The list leaves out further states, from 0.0 up.", "The electrons with a U may settle in several states, and this is the lowest that a search found in this cell. The orbitals with a U have less symmetry than the starting structure, and the atoms were free to follow."]}}